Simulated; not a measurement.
{"film": "amorphous In–Ga oxide (In:Ga = 1:5)", "defect": "an oxygen vacancy", "method": "Plane-wave PAW DFT in VASP 6.6.1, with the potentials In_d, Ga_d_GW, Zn, O and H, at 450 eV, in a periodic amorphous cell of about 72 metal atoms, made self-consistent at the one k-point (¼, ¼, ¼). Each run begins with a rough one in PBEsol, which in a charged cell gives a BRMIX warning, as it starts from neutral atoms. Every run is a single point at a structure that r²SCAN relaxed in our DFT code, in a cell that a learned potential had quenched. A defect's structure is a minimum from a search about one site. It needn't be the lowest there, nor its charge the stable one. The cell has one defect for about 100 O, and a uniform background cancels any charge. Its O are matched to the perfect film's by the least movement, which also names any vacant site, and a distance from the defect is from the nearest of that site and its H. r²SCAN and LAK are meta-GGAs, and HSE06 is a screened hybrid. A shift is a core electron's binding energy, as XPS sees it, less its element's mean in the perfect cell. An initial-state shift has no hole, and is that of the depth of r²SCAN's 1s level, for the metals too. A shift with the hole comes from the cost in total energy of taking an electron from one atom's O 1s, In 3d, Ga 2p or Zn 2p shell and out of the cell, while the valence electrons relax, without spin, and the atoms and the other core electrons are held. That cost less the 1s level's depth is set against its mean over eight O, or two atoms of that metal, drawn at random from the perfect cell, and the difference is added to the initial-state shift. A defect's cell is aligned with the perfect one on the levels of the half of the atoms that lie furthest from the defect. The atoms described are any hydroxyl's O, the nearest metal to any H on metal and, where electrons are trapped, the nearby metal or pair of metals whose spheres gain most s electrons in r²SCAN. Beside an H, those must also match the metals that hold the electrons in our DFT code. If that leaves no O or no metal, the most changed one is added, which is that within 4 Å whose 1s level the defect moves most, up or down. In, Ga and Zn count as bonded to O within 2.65, 2.35 and 2.5 Å, and to H within 2.45, 2.2 and 2.25, and H to O within 1.3.", "film's_making": "The film is modelled by 8 cubic, periodic and stoichiometric cells of 180 atoms, with no surface and no hydrogen of their own. A learned potential cooled each from a melt, at 10 K/ps from 1,900 to 700 K, at no pressure. r²SCAN relaxed the cells to zero pressure, though a cube keeps a shear stress of about 1 GPa, and aged them: it put a vacancy (neutral, and +2) or a proton at each O, or a hydride beside each metal atom, relaxed, undid that and relaxed again, and kept any form that was over 0.04 eV lower with no O–O or metal–metal bond. A wider search can still find lower ones. A sputtered or ALD film isn't made so, and its structure may differ.", "known_errors": "An initial-state shift can have the wrong sign beside a defect: in our first 450 or so defects, r²SCAN's hole added 0.4 to 1.0 eV at a hydroxyl, and took 0.3 to 1.0 eV from a metal with trapped electrons, 0.2 ± 0.1 from a hydride's metal and 0.1 ± 0.2 from an O beside a vacancy. Beside a charged defect that was alone, with no free carriers, the shifts would be roughly 0.2 eV higher for each positive charge and lower for each negative one, which can be 100% of them, and that isn't added. The few drawn atoms leave the zero of the shifts with a hole unsure by about 0.04 eV, or 8% of a shift of 0.5 eV. In five defects' cells, a cutoff of 600 eV or four k-points moved r²SCAN's shifts by at most 0.01 eV, or 2% of their mean size. Between gases, such shifts were within about 5% of those of PySCF with all electrons, though each metal had only two or three gases. No larger cell was tried, and no second code has repeated a film.", "lab_check": "Against hydroxyls' measured O 1s shifts in eight crystalline hydroxides and oxyhydroxides, r²SCAN's were 14% (0.16 eV) off on average, mostly too small, which passes our bar of 25%. LAK's and HSE06's were 12% off. In amorphous InGaZnO₄, ZnGa₂O₄ and ZnAl₂O₄, seven separations of O 1s from a metal's line, less the same in that metal's own oxide, were 92% (0.23 eV) off in r²SCAN, which misses that bar, though the sources themselves scatter by 0.1 to 0.3 eV. The shifts of metal–metal bonds in GaSe and InSe had the right sign and were 33% too small, but are too few for a test. No shift at a vacancy or a hydride was checked.", "series": "XPS shifts: oxygen vacancies in amorphous In–Ga oxide (In:Ga = 1:5)", "cell": {"name": "cell 3, site 167", "atoms_with_no_defect": "In12 Ga60 O108", "side_Å": 13.06, "film's_density_g/cm³": 5.5}, "charge": "+2", "metals_about_the_vacant_site_in_the_perfect_film": "Ga3", "atoms_within_4_Å_of_the_defect_or_described_below,_by_their_numbers_in_this_cell,_xyz_in_Å": "the vacant site: 0.00 0.00 0.00; O 169: -1.48 -0.61 0.63; O 158: 0.21 1.61 -0.78; Ga 52: -1.58 0.45 -0.91; Ga 42: 0.05 -1.31 1.39; Ga 35: 1.85 0.69 -0.25; O 89: 1.56 -0.34 1.33; O 141: 2.41 -0.95 -1.07; O 135: 0.36 -0.45 -2.99; O 72: -0.83 2.22 1.93; O 149: -2.16 -1.18 -1.84; O 98: 0.07 -3.08 0.82; O 166: 2.31 2.11 0.99; O 93: -1.62 1.32 -2.58; O 175: -2.93 1.56 -0.19; O 124: -0.85 -1.46 3.03; Ga 17: -0.35 2.59 -2.29; Ga 69: 1.77 -1.69 -2.67; Ga 25: -2.62 2.00 1.61; O 96: 0.55 -3.05 -1.99; In 2: 0.59 3.50 1.02; Ga 32: -2.65 -1.21 2.42; O 163: 3.22 1.59 -1.38; Ga 28: -1.25 -1.27 -3.48; Ga 65: -0.66 -3.78 -0.75; Ga 48: -3.18 -2.21 -0.63", "about_this_form": ["The perfect film here is a lower form of the cell, to which the search for this defect led, though the drawn atoms are the first form's."], "atoms": [{"line": "O 1s of atom 158", "is": "the most changed O within 4 Å", "neighbours_(and_how_many_O_each_metal_has)": "Ga at 1.89 Å (4 O), Ga at 1.95 Å (5 O), Ga at 2.13 Å (5 O), In at 2.64 Å (6 O)", "from_the_defect_Å": 1.8, "in_the_perfect_film": "Ga at 1.79 Å (4 O), Ga at 1.93 Å (5 O), In at 2.17 Å (6 O)", "moved_from_there_Å": 0.98, "initial-state_shift_in_r²SCAN_eV": 0.66, "of_which_the_change_from_the_perfect_film_eV": 0.93, "shift_with_the_hole_eV": {"r²SCAN": 0.37, "LAK": 0.39, "HSE06": 0.37}}, {"line": "Ga 2p of atom 48", "is": "the most changed metal within 4 Å", "neighbours": "O at 1.88, 1.88, 1.89 and 1.90 Å; nearest metal Ga at 2.97 Å", "from_the_defect_Å": 3.92, "in_the_perfect_film": "O at 1.78, 1.86, 1.89 and 1.89 Å; nearest metal Ga at 2.90 Å", "moved_from_there_Å": 1.01, "initial-state_shift_in_r²SCAN_eV": 0.61, "of_which_the_change_from_the_perfect_film_eV": 0.85, "shift_with_the_hole_eV": {"r²SCAN": 0.62, "LAK": 0.63, "HSE06": 0.65}}], "other_atoms_within_4_Å": {"columns": "the atom (and its neighbours), its distance from the defect in Å, its initial-state shift in r²SCAN, and the change in that from the perfect film, in eV", "rows": ["O 169 (Ga3) 1.72 -0.20 -0.14", "Ga 52 (5 O) 1.87 0.08 0.11", "Ga 42 (4 O) 1.91 -0.25 -0.18", "Ga 35 (5 O) 1.99 0.09 -0.04", "O 89 (InGa2) 2.08 -0.34 -0.22", "O 141 (Ga3) 2.81 0.12 0.24", "O 135 (Ga3) 3.04 0.10 0.42", "O 72 (In2Ga) 3.06 -0.32 0.11", "O 149 (Ga3) 3.07 0.36 0.29", "O 98 (Ga3) 3.19 0.05 0.01", "O 166 (In2Ga2) 3.28 -0.25 -0.17", "O 93 (InGa2) 3.32 -0.34 -0.09", "O 175 (Ga3) 3.33 0.13 -0.01", "O 124 (Ga3) 3.47 0.28 -0.17", "Ga 17 (4 O) 3.47 0.14 0.45", "Ga 69 (6 O) 3.62 0.01 0.31", "Ga 25 (4 O) 3.67 -0.25 -0.27", "O 96 (Ga3) 3.69 -0.14 0.30", "In 2 (6 O) 3.70 -0.10 0.30", "Ga 32 (5 O, was 4 O) 3.79 0.06 -0.14", "O 163 (Ga3) 3.85 0.22 0.31", "Ga 28 (4 O) 3.91 0.43 0.36", "Ga 65 (4 O) 3.91 0.18 -0.07"]}, "initial-state_shifts_in_r²SCAN_of_the_cell's_107_O": {"mean_change_from_the_perfect_film_of_the_14_within_4_Å_eV": 0.13, "greatest_eV": {"here": 0.96, "at_the_same_sites_in_the_perfect_film": 0.9}, "number_over_+0.8_eV": {"here": 3, "at_the_same_sites_in_the_perfect_film": 3}}, "rough_addition_to_the_shifts_beside_the_defect_if_it_were_alone,_with_no_background_or_free_carriers,_as_a_point_charge_in_the_film's_calculated_static_permittivity_eV": 0.43, "mean_seconds_for_one_hole_on_16_vCPUs,_with_the_last_two_starting_from_r²SCAN's_orbitals": {"the start in PBEsol": 218, "r²SCAN": 311, "LAK": 412, "HSE06": 2498}, "run_times": ["r²SCAN ground state, with core levels and field gradients, in VASP, 2 runs (179 to 180 atoms): 544 to 928 s each on 16 vCPUs (AMD EPYC, Intel Xeon).", "single points with a core hole in r²SCAN, then LAK, then HSE06, in VASP, 2 runs (179 atoms): 3,301 to 3,582 s each on 16 vCPUs (AMD EPYC).", "LAK ground state, with core levels and field gradients, in VASP (179 atoms): 748 s on 16 vCPUs (Intel Xeon).", "HSE06 ground state, with core levels and field gradients, in VASP (179 atoms): 3,422 s on 16 vCPUs (AMD EPYC)."]}